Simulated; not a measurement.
{"formula": "LiTa3Rh4Sb4", "space_group": "I-42m", "property": "band gap", "method": {"name": "HSE06, without phonons or spin–orbit coupling, but for the values that name the coupling", "program": "dft", "known_error": "In our tests on 13 compounds of Ru, Rh or Os without moments, to which it gave under 2.3 eV, HSE06's gap was always wider than the measured one, by 0.35 eV on average."}, "notes": ["The change that spin–orbit coupling makes to the gap is from HSE06 made self-consistent with it.", "Coordinates of k are in the reciprocal axes of the conventional cell."], "values": {"band_gap_eV": 1.18, "gap_type": "indirect", "valence_top_at": "zone-boundary point k = (0.5, 0.5, 0.5)", "conduction_bottom_at": "zone-boundary point k = (0, 0, 1)", "least_direct_gap_eV": 1.75, "least_direct_gap_at": "Γ", "band_gap_with_spin_orbit_eV": 1.15, "least_direct_gap_with_spin_orbit_eV": 1.67}, "structure": {"cell": {"a": 6.168, "c": 12.242}, "sites": [["Li", "2a", 0, 0, 0], ["Ta", "2b", 0, 0, 0.5], ["Ta", "4d", 0, 0.5, 0.25], ["Rh", "8i", 0.2343, 0.2343, 0.3688], ["Sb", "4c", 0, 0.5, 0], ["Sb", "4e", 0, 0, 0.2374]], "relaxed_in": "r²SCAN", "starting_structure": "a calculated one from the Open Quantum Materials Database"}, "ground_state": {"method": "r²SCAN", "program": "dft", "energy_above_hull_meV_per_atom": 0, "band_gap_eV": 0.82, "band_gap_with_spin_orbit_eV": 0.79, "magnetic_order": "none"}, "run_times": {"this_property": ["HSE06 single point with band energies, 2 runs (12 atoms): 17 s (16 k-points, bands at 1 k-point) and 50 s (75 k-points, bands at 4 k-points) on 16 vCPUs (Intel Xeon).", "HSE06+SOC single point with band energies (12 atoms, 16 k-points, bands at 1 k-point): 68 s on 16 vCPUs (Intel Xeon).", "Together these used 36 vCPU-minutes."]}}